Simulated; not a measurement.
{"formula": "Pu(HF2)F3", "space_group": "C2/c", "property": "one free layer's structure and bands, and the energy to peel it off the crystal", "method": {"name": "r²SCAN+rVV10, with HSE06 for the gap that is marked so", "program": "dft", "known_error": "Layers with moments or a Hubbard U are all but untested against measurement, and in our tests of r²SCAN+rVV10 on others its exfoliation energies lay within the wide scatter of measurements for three crystals and 35% under the one measurement for a fourth, the gaps of 11 monolayers were on average a fifth narrower than tunnelling spectra give on a substrate (which itself narrows them), and the ionisation energies of three dichalcogenides were within 0.15 eV of the usual values on a substrate, so that with the narrow gaps their affinities came out 0.4 to 0.6 eV too large, while wide-gap BN's ionisation energy was 1.5 eV too small. Those tests were all without HSE06."}, "notes": ["Energies are for each Å² that the layer has in the crystal.", "The layers touch through hydrogen atoms and may be held by hydrogen bonds, which hold none of the crystals in our tests.", "Here k is in the reciprocal vectors of the layer's cell.", "The f electrons may fill other orbitals in each run in HSE06 or with spin–orbit coupling, which isn't checked, so those gaps are less sure.", "The layer's other figures leave out spin–orbit coupling.", "The free layer keeps the order of spins that it has within the crystal, and no other was tried.", "The shortest contact between the crystal's layers is H–F.", "The layer was relaxed with about 14 Å of vacuum between its images, keeping its symmetry, and wasn't tested for distortions or unstable vibrations.", "The space group and the ground state are the bulk crystal's, as are the sizes of the errors in the later notes, though their warnings about the method hold for the layer too.", "The remaining notes are on the crystal's structure and ground state.", "A partly filled 5f shell has several states in r²SCAN, and a calculation can end in one that is up to 0.1 eV per atom above the lowest, with another gap and another ranking of the magnetic orders.", "r²SCAN puts the filled 5f levels of plutonium too high and the empty ones too low, so the real gap may be much wider than r²SCAN's, as it was by 1.5 to 2 eV in our tests of three dioxides.", "r²SCAN+rVV10 can choose the wrong magnetic order, or give one to a crystal that really has none."], "caution": "Some of these results are doubtful; see the notes after them.", "values": {"exfoliation_energy_meV_per_Å2": null, "layer_band_gap_eV": null, "layer_spacing_in_the_crystal_Å": 3.36, "shortest_contact_between_layers_Å": 2.59}, "structure": {"free_layer": {"layer_group_in_its_standard_setting": "p112/a", "cell": {"a": 6.352, "b": 7.954, "gamma": 102.96}, "columns": ["element", "x", "y", "height_Å", "moment_within_its_sphere_μB"], "atoms": [["Pu", 0.0, 0.0, 0.0, -3.39], ["Pu", 0.5, 0.5, 0.0, 3.39], ["H", 0.75, 0.25, -1.495, 0.0], ["H", 0.25, 0.75, 1.495, 0.0], ["F", 0.6363, 0.3414, -1.495, 0.0], ["F", 0.8637, 0.1586, -1.495, 0.0], ["F", 0.2018, 0.9336, -1.363, 0.04], ["F", 0.2982, 0.5664, -1.363, -0.04], ["F", 0.75, 0.75, -0.307, 0.0], ["F", 0.25, 0.25, 0.307, 0.0], ["F", 0.7018, 0.4336, 1.363, -0.04], ["F", 0.7982, 0.0664, 1.363, 0.04], ["F", 0.1363, 0.8414, 1.495, 0.0], ["F", 0.3637, 0.6586, 1.495, 0.0]], "relaxed_in": "r²SCAN+rVV10"}, "bulk_crystal": {"cell": {"a": 7.234, "b": 6.722, "c": 8.554, "beta": 111.32}, "sites": [["Pu", "4c", 0.25, 0.25, 0], ["H", "4e", 0, 0.1626, 0.25], ["F", "4e", 0, 0.7617, 0.25], ["F", "8f", 0.0851, 0.1522, 0.1623], ["F", "8f", 0.1856, 0.4552, 0.5068]], "relaxed_in": "r²SCAN+rVV10", "starting_structure": "a calculated one from the Alexandria database"}}, "ground_state": {"method": "r²SCAN+rVV10", "program": "dft", "energy_above_hull_meV_per_atom": 145, "magnetic_order": "antiferromagnetic"}, "notes_on_the_results": {"notes": ["The f electrons of the free layer may have filled other orbitals than in the crystal, since its energy falls unusually far as it relaxes. The state of the free layer is in doubt, since its cell was still changing at our limit on its steps. So the relaxed layer's figures are unreliable, and none is given as a value. Its structure is given as its runs left it.", "The layer changes its shape when it's freed, with atoms moving by up to 1.2 Å.", "The layer's gap comes out indirect, with its valence top at Γ and its conduction bottom at k = (0, 0.5), but by under 0.1 eV, too little for the method to settle.", "In HSE06, by the DFT code, at the same positions and without spin–orbit coupling, the layer's gap is 3.99 eV. The crystal's gap in HSE06 is 3.92 eV.", "In the DFT code's r²SCAN+rVV10, the layer's gap is 1.43 eV with spin–orbit coupling and 1.61 eV without. The run with the coupling was started with the spins along the layer's normal.", "Another pattern of opposed spins may be lower in the crystal.", "The remaining notes are on the crystal's structure and ground state.", "Started from a learned potential's guess instead, DFT relaxes the crystal into another form, with space group C2/m and 10.84 Å³ per atom, which is 80 meV per atom lower, and which the energy above the hull doesn't count.", "The ground state's moments on plutonium are the spins alone, without the orbital moments that spin–orbit coupling brings. The real moments on plutonium, and their order, may be quite different, or they may vanish."]}, "run_times": {"this_property": ["r²SCAN+rVV10 single point, 11 runs (14 atoms, spin-polarised): from 50 s to 1.7 min (both of those: 96 k-points) on 16 vCPUs (Intel Xeon), summing to 15 min.", "r²SCAN+rVV10 relaxation in a fixed cell, 13 runs (14 atoms, spin-polarised): from 2.6 min (12 k-points, cell with vacuum, 5 steps) to 15 min (96 k-points, 15 steps) on 16 vCPUs (Intel Xeon), summing to 74 min.", "r²SCAN+rVV10 single point with band energies, 5 runs (14 atoms, spin-polarised, cell with vacuum): from 89 s (10 k-points, bands at 13 k-points) to 2.0 min (12 k-points, bands at 54 k-points) on 16 vCPUs (Intel Xeon), summing to 8.9 min.", "HSE06 single point with band energies, 2 runs (14 atoms, 10 k-points, bands at 3 k-points, spin-polarised, cell with vacuum): 7.1 to 8.9 min each on 32 vCPUs (Intel Xeon).", "HSE06 single point with band energies, 2 runs (14 atoms, 45 k-points, spin-polarised): 4.7 min (bands at 3 k-points) and 7.2 min (bands at 2 k-points) on 16 vCPUs (Intel Xeon).", "PBEsol+U single point, 4 runs (14 atoms, spin-polarised): from 13 s (18 k-points) to 39 s (6 k-points, cell with vacuum) on 4 vCPUs (Intel Xeon), summing to 91 s.", "PBEsol+U search for the lowest filling of the orbitals, 2 runs (14 atoms, spin-polarised, light settings): 45 s (18 k-points) and 63 s (6 k-points, cell with vacuum) on 4 vCPUs (Intel Xeon).", "r²SCAN+rVV10+SOC single point with band energies, 2 runs (14 atoms, 10 k-points, cell with vacuum): 6.5 min (with a search for the band edges over many further k-points) and 7.1 min (bands at 13 k-points) on 16 vCPUs (Intel Xeon).", "Together these used 42 vCPU-hours."]}}